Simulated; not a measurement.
{"formula": "La2ZrS5", "space_group": "Pnma", "property": "vacancy", "of": {"defect": "La vacancy", "charge": 0}, "method": {"name": "r²SCAN supercell, relaxed in a fixed cell", "program": "dft", "known_error": "In 25 pure metals the vacancy's energy was 0.3 eV from the measured one on average and up to 1.1 eV off, and five vacancies other than O's in compounds with a gap were 0.2 to 1.1 eV too low; no alloy or metallic compound was checked, and of magnetic compounds only two oxides, whose O vacancies were 0.3 and 0.9 eV too high."}, "notes": ["It is in a supercell of 64 atoms that repeats every 11.1 Å.", "In the compound the chemical potential of La is at most its element's, and wherever it is lower, the vacancy costs less by as much.", "This functional tends to spread holes that may really be localised, with a distortion and a deep level, and no starting structure was made to localise a single one.", "Only the neutral defect was calculated, though in a crystal with a gap a charged one may cost less.", "The remaining notes are on the crystal's structure and ground state.", "The gap in r²SCAN is typically 20 to 30% too narrow, by our tests."], "caution": "Some of these results are doubtful; see the notes after them.", "structure": {"cell": {"a": 11.599, "b": 8.224, "c": 7.445}, "sites": [["La", "8d", 0.1724, 0.0013, 0.0529], ["Zr", "4c", 0.0093, 0.25, 0.5729], ["S", "4c", 0.0046, 0.25, 0.9417], ["S", "4c", 0.19, 0.25, 0.3576], ["S", "4c", 0.2932, 0.25, 0.8368], ["S", "8d", 0.0762, 0.5339, 0.6739]], "relaxed_in": "r²SCAN", "starting_structure": "a measured one from the Crystallography Open Database"}, "values": {"formation_energy_with_its_atom_put_in_its_element_eV": 8.09, "the_same_with_no_atom_moved_eV": 9.17, "element_as": "double hcp La (space group P6_3/mmc)", "change_of_net_moment_muB": null}, "ground_state": {"method": "r²SCAN", "program": "dft", "energy_above_hull_meV_per_atom": 0, "magnetic_order": "none"}, "notes_on_the_results": {"notes": ["In the unrelaxed cell, electrons or holes crowd the bands, for which our own rough estimate has taken 0.75 eV off. Without such corrections, relaxing gains 1.66 eV.", "Relaxing moves the nearest atoms: 8 S by between 0.41 Å inwards and 0.28 Å outwards. The distances that shorten by 0.4 Å or more, to under 3.6 Å, are 1 S–S from 3.18 to 2.08 Å and 1 La–S from 3.54 to 3.11 Å.", "It has no moment in this cell, where both spins share an odd number of electrons equally, though a lone vacancy would have at least one unpaired. The crystal's gap in r²SCAN is 1.42 eV, and the vacancy leaves 1.0 holes in the valence band or near it. Electrons or holes crowd the band of so small a cell, and an estimate of that, 0.22 eV, has been taken off the energy. Even so, the vacancy's energy can lie 0.5 eV from a lone one's.", "A learned potential (PET-OMat) gave DFT its first guess. It also pushed the atoms around this vacancy to look for other minima, and the lowest that it reached in that way led DFT to the form that counts. Such a search can miss a still lower one. Eight further starting structures for DFT had a new bond between two of the vacancy's anions, or one anion moved into the empty site. Those gave no clearly lower form. Also relaxed: the same site from a starting structure with bonded anions, 0.35 eV higher (its largest move is S's 1.04 Å and its shortest new contact is S–S at 2.08 Å); the same site from its first guess, 0.41 eV higher (its largest move is S's 0.31 Å); the same site from a starting structure with bonded anions, 0.43 eV higher (its largest move is S's 1.09 Å and its shortest new contact is S–S at 2.09 Å); the same site from a starting structure with bonded anions, 0.76 eV higher; the same site from a starting structure with an anion in the empty site, 0.85 eV higher; the same site from a starting structure with an anion in the empty site, 1.08 eV higher."]}, "run_times": {"this_property": ["The learned potential PET-OMat, relaxations of a supercell with a vacancy (63 atoms, 1 defect position): 53 s on 16 vCPUs (AMD EPYC).", "r²SCAN relaxation in a fixed cell, 15 runs (4 k-points): from 22 s (63 atoms, 5 steps) to 73 s (63 atoms, 18 steps) on 16 vCPUs (AMD EPYC), summing to 11 min.", "r²SCAN single point, 24 runs (63 atoms): from 18 s (4 k-points) to 42 s (4 k-points, spin-polarised) on 16 vCPUs (AMD EPYC), summing to 12 min.", "r²SCAN single point, 2 runs (32 atoms): 18 s (8 k-points) and 30 s (32 k-points) on 4 vCPUs (AMD EPYC).", "Together these used 6.4 vCPU-hours.", "Its runs, timed or not, include those on the perfect crystal, but not any shared ones behind its element's energy."]}}